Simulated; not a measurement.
{"formula": "Mg3Al", "space_group": "Pm-3m", "property": "optical response and colour of a metal", "method": {"name": "r²SCAN", "program": "dft", "known_error": "In our tests on 21 metals, its reflectance near 633 nm missed the measured one by 4 percentage points in the median, but by 19 to 28 in copper, TiN and AuAl₂, and in an earlier test by 38 in VN."}, "notes": ["The spectrum is that of independent particles, without local fields or spin–orbit coupling. The free electrons' damping isn't calculated, but taken as 0.1 eV. The transitions between bands are smeared by 0.1 eV, and their lifetimes, which would smooth peaks and dips, are left out.", "A reflectance is a flat surface's at normal incidence, and the colour is that of its mirror reflection in daylight. They and ε are means over polarisations. The film is free-standing and has that mean ε, and the sunlight is AM1.5G. The sphere is far smaller than the wavelength, and a value for a range is a mean over photon energy. The dip is the lowest clear local minimum from 390 to 750 nm, and its place is only rough.", "The lowest plasmon is taken as the first energy at which ε₁ rises through zero with an ε₂ under 2, or under 5 if that zero is sharp. The strongest peak of energy loss can lie far higher. Over 8 eV ε₁ often grazes zero, so the plasmon can be many eV wide, and another zero could have counted. Its energy hasn't been tested against measurement."], "caution": "The crystal's structure or ground state is in some doubt; see the notes after the results.", "values": {"unscreened_plasma_energy_of_free_electrons_eV": 7.87, "lowest_plasmon_eV": 12.14, "interband_onset_eV": null, "reflectance_percent": {"450 nm": 86, "550 nm": 85, "633 nm": 82, "650 nm": 82}, "permittivity_at_633_nm": {"ε1": -29, "ε2": 20}, "dip_in_reflectance": {"wavelength_nm": 660, "reflectance_percent": 82}, "interband_ε2": {"0.5 eV": 94, "0.75 eV": 33, "1 eV": 69, "1.25 eV": 62, "1.5 eV": 24, "2 eV": 18, "3 eV": 4.9, "5 eV": 0.87}, "plasmonic_quality_−ε1/ε2_at_633_nm": 1.5, "colour_CIELAB": {"L*": 94, "a*": -1, "b*": -1, "C*": 1}, "sunlight_absorbed_by_an_opaque_piece_percent": 14, "daylight_through_a_10_nm_film_percent": 17, "absorption_of_a_small_sphere_in_water_um2_per_um3": {"400 to 700 nm": 6.1, "700 to 1350 nm": 1.4}, "mean_interband_ε2_from_800_to_2500_nm": 53}, "structure": {"cell": {"a": 4.355}, "sites": [["Mg", "3c", 0, 0.5, 0.5], ["Al", "1a", 0, 0, 0]], "relaxed_in": "r²SCAN", "starting_structure": "a calculated one from the Materials Project"}, "ground_state": {"method": "r²SCAN", "program": "dft", "energy_above_hull_meV_per_atom": 24, "magnetic_order": "none"}, "notes_on_the_results": {"notes": ["With the transitions between bands, the lowest plasmon lies at 12.14 eV, where the mean ε₁ rises through zero and ε₂, with the free electrons' part, is 0.06.", "Up to 8 eV, the mean ε₂ of the transitions between bands has a local peak of 75 at 1.1 eV. It is already over 1 at 0.3 eV, the lowest energy that is looked at, so no onset is given. A clear window, in which it stays under 1 just above the plasmon, is looked for only where the plasmon lies under 5 eV.", "The absorption of a small sphere of it in water has no strong, clear peak between 0.5 and 5 eV, but rises to 139 μm² per μm³ by 5 eV. The sphere's plasmon needs ε₁ near −3.5 and a small ε₂.", "The remaining notes are on the crystal's structure and ground state.", "Another structure of this formula, one from the Materials Project in space group P6_3/mmc, lies 5 meV per atom below the crystal."]}, "run_times": {"this_property": ["r²SCAN single point with independent-particle optics (4 atoms, 686 k-points, 45 bands, k·p interpolation between the k-points): 20 s on 4 vCPUs (AMD EPYC)."]}}